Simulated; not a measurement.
{"formula": "Li2Mn3RhO8", "space_group": "C2/m", "property": "electric field gradients and quadrupole couplings", "method": {"name": "r²SCAN+U (U = 1.7 eV on Mn)", "program": "dft", "known_error": "In our tests on 74 crystals, none a known magnet or with a U, 83 quadrupole couplings lay typically 10% from the measured ones, but small ones can be far off, and in four salts with nearly degenerate d orbitals Fe's Mössbauer splittings were mostly 1.6 to 3 times too large."}, "notes": ["The gradients are for atoms at rest. Vzz is the tensor's principal value of largest size. A coupling is the size of eQVzz/h, for the isotope's tabulated quadrupole moment Q (Stone, IAEA, INDC(NDS)-0833, 2021). A site's number counts its element's sites in the structure's order.", "The gradients are those of the magnetic state, whose order, uneven filling of the orbitals or slight distortion can give a site a gradient or an asymmetry that the structure's symmetry forbids. Where it makes a site's atoms differ, the largest is given. An NQR line leaves out the hyperfine field of that order, which would split it.", "The remaining notes are on the crystal's structure and ground state.", "In our tests on oxides, the gap in r²SCAN with a U missed measured ones by 0.5 eV on average, and was about as often too wide as too narrow.", "r²SCAN+U can choose the wrong magnetic order, or give one to a crystal that really has none."], "caution": "Some of these results are doubtful; see the notes after them.", "values": {"sites": {"Li": {"Vzz_1e21_V_per_m2": -0.064, "asymmetry": 0.1, "isotope": "7Li", "quadrupole_coupling_size_MHz": 0.062, "highest_NQR_line_MHz": 0.031}, "Mn1": {"Vzz_1e21_V_per_m2": -3.1, "asymmetry": 0.17, "Vzz_axis": "at 68° to its shortest bond (to O)", "isotope": "55Mn", "quadrupole_coupling_size_MHz": 24.8, "highest_NQR_line_MHz": 7.39}, "Mn2": {"Vzz_1e21_V_per_m2": -3.23, "asymmetry": 0.92, "Vzz_axis": "towards a neighbouring O", "isotope": "55Mn", "quadrupole_coupling_size_MHz": 25.8, "highest_NQR_line_MHz": 6.92}, "Rh": {"Vzz_1e21_V_per_m2": 3.02, "asymmetry": 0.37}, "O1": {"Vzz_1e21_V_per_m2": -3.12, "asymmetry": 0.3, "isotope": "17O", "quadrupole_coupling_size_MHz": 1.93, "highest_NQR_line_MHz": 0.57}, "O2": {"Vzz_1e21_V_per_m2": -6.5, "asymmetry": 0.44, "isotope": "17O", "quadrupole_coupling_size_MHz": 4.02, "highest_NQR_line_MHz": 1.16}, "O3": {"Vzz_1e21_V_per_m2": -4.88, "asymmetry": 0.45, "isotope": "17O", "quadrupole_coupling_size_MHz": 3.02, "highest_NQR_line_MHz": 0.875}}}, "structure": {"cell": {"a": 10.27, "b": 5.727, "c": 5.854, "beta": 123.98}, "sites": [["Li", "4i", 0.3852, 0, 0.1383], ["Mn", "2a", 0, 0, 0], ["Mn", "4f", 0.25, 0.25, 0.5], ["Rh", "2c", 0, 0, 0.5], ["O", "4i", 0.2395, 0, 0.7094], ["O", "4i", 0.2584, 0, 0.2934], ["O", "8j", 0.026, 0.2312, 0.2624]], "relaxed_in": "r²SCAN+U (U = 1.7 eV on Mn)", "starting_structure": "a guess, made by putting other elements into another crystal's structure, and relaxing or resizing it with learned potentials"}, "ground_state": {"method": "r²SCAN+U", "program": "dft", "energy_above_hull_meV_per_atom": 1, "magnetic_order": "ferromagnetic"}, "notes_on_the_results": {"notes": ["By Löwdin's projections, Mn1's d orbitals hold 5.04 electrons, and dxy + dx²−y² − (dxz + dyz)/2 − dz² is −0.26, with z along the axis of Vzz; Mn2's d orbitals hold 4.97 electrons, and dxy + dx²−y² − (dxz + dyz)/2 − dz² is −0.06, with z along the axis of Vzz. These counts move charge from anions to cations, so they compare only between sites with like neighbours, and to about 0.03 electron. A positive imbalance makes Vzz more positive, but uneven p orbitals, which aren't counted, often outweigh it.", "Where the asymmetry is near 1, Vzz's sign and axis say little.", "The remaining notes are on the crystal's structure and ground state.", "The gap depends on the magnetic order: on the k-points of the final runs in r²SCAN+U, an order with opposed spins at +2.0 meV per Mn has a gap about 0.4 eV wider than the given order's.", "The electrons with a U may settle in several states, and this is the lowest that a search found in this cell."]}, "run_times": {"this_property": ["r²SCAN+U single point with electric field gradients (14 atoms, 320 k-points, spin-polarised): 50 s on 16 vCPUs (Intel Xeon).", "r²SCAN+U single point (14 atoms, 320 k-points, spin-polarised): 46 s on 16 vCPUs (Intel Xeon).", "Together these used 26 vCPU-minutes."]}}